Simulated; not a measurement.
{"formula": "Sc5Pt2Au2", "space_group": "Cmce", "property": "orbital make-up of the electronic states", "method": {"name": "r²SCAN, with Löwdin's projections of the states", "program": "our DFT code", "known_error": "In our tests on 61 crystals, our DFT code and VASP agreed within 0.05 eV on a centre and 1 point on a share nine times in ten, but another choice of orbitals often changes a share by 10 to 60% of itself, and typically moves a centre by 0.1 eV, or by 0.3 for an early metal's d and 0.7 for a metal's p."}, "notes": ["Our DFT code projects the states on free atoms' orbitals, made orthogonal by Löwdin's method, and our own script averages over energy, so counts and shares are approximate.", "A shell's centre is the mean energy of the middle 80% of its filled states, over all its element's atoms, and its marks are the means around their 10% and 90% points. Its count includes its share of the bonds, so a formally empty shell has one too.", "Energies are from the Fermi level, and states are counted down to −12 eV, or −17 for Sc 3d. A shell may have gaps between its marks, so its centre is a mean and needn't be a level. Weight in a distant band can pull a mark far out, and the centre too.", "Densities of states are of both spins, and are converged to about 5%, except beside narrow peaks and in dips. Those at the Fermi level are averaged over about 0.1 eV, so beside a steep edge they take in its tail.", "The rest of the states lies in shells that aren't named, such as most elements' outer s, or in no orbital, as between the atoms. Most metals' empty p shells aren't projected on, so their neighbours' counts and shares take in part of that weight.", "The d shell of Sc is wide enough to take in part of the neighbours' states, so its weight in the filled states and at the Fermi level can be too high.", "These states are calculated without spin–orbit coupling, which would split Au 5d and Pt 5d."], "caution": "The crystal's structure or ground state is in some doubt; see the notes after the results.", "values": {"filled_shells": {"Sc 3d": {"electrons_per_atom": 1.8, "centre_eV": -2.24, "lower_mark_eV": -5.3, "upper_mark_eV": -0.2}, "Pt 5d": {"electrons_per_atom": 9.0, "centre_eV": -3.91, "lower_mark_eV": -5.0, "upper_mark_eV": -2.7}, "Au 5d": {"electrons_per_atom": 9.6, "centre_eV": -5.21, "lower_mark_eV": -5.6, "upper_mark_eV": -4.5}}, "states_at_the_fermi_level_per_eV_per_atom": 0.79, "mean_states_per_eV_per_atom_in_ranges_from_the_fermi_level": {"−1.5 to 0 eV": 0.54, "−0.3 to 0 eV": 0.85, "0 to 0.3 eV": 0.75, "0 to 1.5 eV": 0.94}, "shares_at_the_fermi_level_percent": {"Sc 3d": 69, "Pt 5d": 4, "Au 5d": 2, "the rest": 26}, "states_at_the_fermi_level_per_eV_per_atom_of_its_element": {"Sc 3d": 0.98, "Pt 5d": 0.12, "Au 5d": 0.064}}, "structure": {"cell": {"a": 15.085, "b": 6.875, "c": 6.98}, "sites": [["Sc", "4a", 0, 0, 0], ["Sc", "16g", 0.1354, 0.1748, 0.3274], ["Pt", "8f", 0, 0.1351, 0.6379], ["Au", "8d", 0.2122, 0, 0]], "relaxed_in": "r²SCAN", "starting_structure": "a calculated one from the Alexandria database"}, "ground_state": {"method": "r²SCAN", "program": "our DFT code", "energy_above_hull_meV_per_atom": 39, "magnetic_order": "ferromagnetic"}, "notes_on_the_results": {"notes": ["Within 1.5 eV of the Fermi level the density of states, per eV and atom and averaged over about 0.1 eV, is highest (1.25) at +0.70 eV. Within 1.5 eV of the Fermi level it is lowest (0.31) at −1.25 eV.", "The remaining notes are on the crystal's structure and ground state.", "DFT often gives a metal weak moments that the real one lacks, so this one's may not be real."]}, "run_times": {"this_property": ["Our DFT code, r²SCAN single point with density of states (18 atoms, 180 k-points, 1,210-point k-mesh for the density of states, spin-polarised): 5.4 min on 16 vCPUs (Intel Xeon)."]}}